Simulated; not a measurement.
{"formula": "CsCl", "space_group": "Pm-3m", "property": "the electronic and static permittivities, Born charges and optical vibrations at Γ", "method": {"name": "a repeat of the dielectric response, starting from the crystal as relaxed in r²SCAN+rVV10", "program": "VASP 6.6.1", "run_in": "r²SCAN+rVV10", "the_first_calculation_was_run_in": "r²SCAN+rVV10", "as_run": ["VASP calculated the response to a field from finite fields, and the vibrations at Γ from displacements in r²SCAN+rVV10, for the crystal as our DFT code relaxed it."], "by_quantity": ["birefringence: r²SCAN+rVV10, of the electrons alone, at long wavelengths; in size", "refractive index: r²SCAN+rVV10, of the electrons alone, at long wavelengths"], "the_first_calculation_in_general": "Perturbation theory gives the electronic permittivity and, except in most magnets, the Born charges. Where it can't take the ground state's functional, another stands in. Harmonic vibrations give the ions' part. Against measurements, r²SCAN's electronic permittivity was typically 5% off (HSE06's 2%), at worst 31% high or 66% low, and the top frequency 3%. Across 120 crystals, r²SCAN's static permittivity was typically 4% off below 20, and 21% above. Our DFT code gives the electrons' response and force constants. A repeat uses VASP. Our own scripts take slopes where runs give only forces or Berry phases, impose symmetry and sum rules, find the modes, and apply Gonze and Lee's formulas.", "caveats": ["VASP's response to a field is on a fixed k-mesh, and unlike our DFT code's has no test of its own error."]}, "notes": ["VASP calculated the response to a field from finite fields, and the vibrations at Γ from displacements in r²SCAN+rVV10, for the crystal as our DFT code relaxed it.", "VASP's response to a field is on a fixed k-mesh, and unlike our DFT code's has no test of its own error. We set its finite fields up to 2.5 times as strong as those from which VASP warns of tunnelling."], "structure": {"cell": {"a": 4.085}, "sites": [["Cs", "1a", 0, 0, 0], ["Cl", "1b", 0.5, 0.5, 0.5]], "relaxed_in": "r²SCAN+rVV10", "starting_structure": "a measured one from the Crystallography Open Database"}, "values": {"electronic_permittivity": 2.79, "static_permittivity": 6.6, "refractive_index": 1.669, "birefringence": 0, "lowest_optical_vibration_at_Γ_in_cm⁻¹": 107, "highest_vibration_at_Γ_without_the_longitudinal_shift_in_cm⁻¹": 107, "highest_vibration_at_Γ_with_the_longitudinal_shift_in_cm⁻¹": 165}, "notes_on_the_results": {"notes": ["Electronic permittivity ε∞, with the ions held: 2.79. Well below the gap and above the vibrations, the mean gives a refractive index of 1.669.", "Born charges in e, as means over directions: Cs +1.30, Cl −1.30.", "Static permittivity, with the ions free and the cell held: 6.59. The ions' part comes from the vibration at 107 cm⁻¹, whose kinetic energy is 79% Cl and 21% Cs.", "Optical vibrations at Γ, without the longitudinal shift, in cm⁻¹: 107* (×3). Those marked * are infrared-active. With the field that a long polar wave brings, the highest frequency in any direction is 165 cm⁻¹."]}, "run_times": {"this_calculation": ["VASP, r²SCAN+rVV10 finite-field permittivity and Born charges with their ground state (2 atoms, 5×5×5 k-mesh): 4.5 min on 16 vCPUs (AMD EPYC).", "VASP, r²SCAN+rVV10 forces in one displaced cell for Γ phonons, 2 runs (2 atoms, 128 k-points): 27 s each on 16 vCPUs (AMD EPYC).", "Together these used 87 vCPU-minutes."]}}